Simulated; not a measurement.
{"formula": "TiSbSe4", "space_group": "C2/m", "property": "plasma frequency and Fermi velocity", "method": {"name": "r²SCAN+rVV10", "program": "The DFT code and BoltzTraP2 26.3.1", "known_error": "In our tests on 28 metals, its plasma frequencies missed the measured ones by 13% in the median and were mostly too high, most of all in the magnets Fe and FeSn, at 1.7 and 2.6 times the measured."}, "notes": ["BoltzTraP2 interpolated the bands from 1074 irreducible k-points. The sums over the Fermi surface are at 300 K, without spin–orbit coupling. The plasma frequency is Drude's, unscreened. All electrons are taken to have one mean free path λ, which isn't calculated. Correlations that make electrons heavier are left out."], "values": {"plasma_frequency_eV": 2.69, "rms_fermi_velocity_1e5_m_per_s": 4.34, "resistivity_times_mean_free_path_1e-16_ohm_m2": 33.3, "lowest_plasma_frequency_eV": 1.23, "highest_plasma_frequency_eV": 3.58, "resistivity_times_mean_free_path_along_best_axis_1e-16_ohm_m2": 21.7, "resistivity_times_mean_free_path_along_worst_axis_1e-16_ohm_m2": 93.0}, "structure": {"cell": {"a": 13.836, "b": 3.693, "c": 6.602, "beta": 118.28}, "sites": [["Ti", "2a", 0, 0, 0], ["Sb", "2d", 0, 0.5, 0.5], ["Se", "4i", 0.1285, 0, 0.8182], ["Se", "4i", 0.3775, 0, 0.7231]], "relaxed_in": "r²SCAN+rVV10", "starting_structure": "a calculated one from the Alexandria database"}, "ground_state": {"method": "r²SCAN+rVV10", "program": "dft", "energy_above_hull_meV_per_atom": 38, "magnetic_order": "none"}, "notes_on_the_results": {"notes": ["The plasma frequency is 3.58 eV at 4° from c, 2.71 along b and 1.23 at 4° from the normal to the bc plane, with a root mean square of 2.69. On their own k-mesh, these sums have 0.36 states per eV and atom at the Fermi level.", "The resistivity times λ is 21.7 × 10⁻¹⁶ Ω m² at 4° from c, 30.0 along b and 93.0 at 4° from the normal to the bc plane, with a harmonic mean of 33.3."]}, "run_times": {"this_property": ["r²SCAN+rVV10 single point with band energies, 5 runs (6 atoms, 288 k-points): from 8 s (bands at 146 k-points) to 17 s (bands at 1,074 k-points) on 16 vCPUs (AMD EPYC), summing to 63 s.", "BoltzTraP2, band interpolation and Boltzmann transport, 3 runs (6 atoms, 3 bands): from 3 s (146 irreducible k-points) to 8 s (1,074 irreducible k-points) on 4 vCPUs (AMD EPYC), summing to 15 s.", "Together these used 18 vCPU-minutes."]}}